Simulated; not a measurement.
{"formula": "Ca4Ti4GeSi3O20", "space_group": "P1", "property": "dielectric response", "method": {"name": "r²SCAN perturbation theory, at 0 K", "program": "dft", "known_error": "In our tests against measurements, in r²SCAN, electronic permittivities under 5, in transition metals' compounds, were typically 10% off (4 crystals), and static ones over 40 were from 6 to 130% too high, the largest worst (8, mostly measured at room temperature)."}, "notes": ["But for a few atoms, the crystal's cell is nearly 2 copies of a smaller one. The smaller cell's bands and phonon branches are folded into this one's zone, so a gap may be direct, or a state or mode lie at Γ, only by that folding.", "The indices and the reflectance, at normal incidence, hold well below the gap and above the vibrations, and the polarisability is by Clausius and Mossotti's relation. A single permittivity is a mean over directions, and the single index and the reflectance follow from the mean electronic permittivity. The principal indices are listed lowest first, and the birefringence is their spread.", "Tensors have x along a and y in the plane of a and b, and a Born tensor is that of the atom at its site's listed position, with a row for each direction of the field. An element's sites are numbered in the structure's order.", "The listed frequencies are harmonic, at Γ and transverse, with each degenerate set given once. Stability away from Γ wasn't calculated.", "The static permittivity is for a cell that keeps its shape, so it leaves out any part from a piezoelectric strain.", "The remaining notes are on the crystal's structure and ground state.", "The crystal's structure is within 0.1 Å of space group P2.", "In a wide-gap oxide of Ti, V, Nb, Ta, Mo or W, the gap in r²SCAN is typically 0 to 15% below the measured edge of absorption, by our tests."], "structure": {"cell": {"a": 6.599, "b": 7.066, "c": 8.742, "alpha": 90.02, "beta": 89.99, "gamma": 113.81}, "sites": [["Ca", "1a", 0, 0, 0], ["Ca", "1a", -0.0002, 0.5005, 0.6539], ["Ca", "1a", 0.5004, 0.9967, 0.4959], ["Ca", "1a", 0.5003, 0.497, 0.1569], ["Ti", "1a", -0.0013, 0.2523, 0.3237], ["Ti", "1a", 0.0009, 0.7489, 0.3231], ["Ti", "1a", 0.4978, 0.7426, 0.8293], ["Ti", "1a", 0.5023, 0.246, 0.8262], ["Ge", "1a", 0.0004, 0.9999, 0.6447], ["Si", "1a", 0.0001, 0.4996, 0.0062], ["Si", "1a", 0.4997, 0.4988, 0.508], ["Si", "1a", 0.4998, 0.9988, 0.1447], ["O", "1a", -0.0003, 0.4995, 0.3937], ["O", "1a", -0.0003, 0.9994, 0.2588], ["O", "1a", 0.0999, 0.3663, 0.113], ["O", "1a", 0.1097, 0.8569, 0.5345], ["O", "1a", 0.1848, 0.6587, 0.8908], ["O", "1a", 0.1896, 0.1731, 0.7719], ["O", "1a", 0.3129, 0.3405, 0.3923], ["O", "1a", 0.3143, 0.8393, 0.2599], ["O", "1a", 0.3997, 0.1322, 0.0392], ["O", "1a", 0.4007, 0.6324, 0.6149], ["O", "1a", 0.4995, 0.4993, 0.8994], ["O", "1a", 0.4998, 0.9994, 0.7568], ["O", "1a", 0.5988, 0.365, 0.6143], ["O", "1a", 0.6004, 0.8656, 0.0396], ["O", "1a", 0.6849, 0.1588, 0.26], ["O", "1a", 0.6863, 0.6581, 0.3927], ["O", "1a", 0.8111, 0.8263, 0.7714], ["O", "1a", 0.815, 0.3409, 0.8907], ["O", "1a", 0.8907, 0.1426, 0.5347], ["O", "1a", 0.8998, 0.6325, 0.1131]], "relaxed_in": "r²SCAN", "starting_structure": "a calculated one from the Materials Project"}, "values": {"static_permittivity": 63.9, "electronic_permittivity": 4.15, "ionic_permittivity": 59.7, "refractive_index": 2.04, "principal_refractive_indices": [1.964, 1.972, 2.168], "birefringence": 0.204, "reflectance_below_the_gap": 0.117, "electronic_polarisability_Å3_per_formula_unit": 45.6, "static_permittivity_tensor": [[46.8, -56.1, 0], [-56.1, 131, 0], [0, 0, 13.9]], "electronic_permittivity_tensor": [[3.95, -0.26, 0], [-0.26, 4.61, 0], [0, 0, 3.89]], "born_charges_e": [{"site": "Ca1", "mean": 2.46, "tensor": [[2.46, 0.14, 0], [0.19, 2.18, -0.01], [0, 0, 2.75]]}, {"site": "Ca2", "mean": 2.47, "tensor": [[2.47, 0.09, 0], [0.18, 2.27, 0.01], [0, 0, 2.66]]}, {"site": "Ca3", "mean": 2.46, "tensor": [[2.56, 0.21, -0.02], [0.18, 2.18, 0.06], [0, 0, 2.65]]}, {"site": "Ca4", "mean": 2.48, "tensor": [[2.47, 0.12, 0.02], [0.19, 2.2, -0.06], [0, 0, 2.77]]}, {"site": "Ti1", "mean": 6.13, "tensor": [[5.53, -1.42, -0.06], [-0.79, 7.97, 1.15], [0.34, 0.1, 4.9]]}, {"site": "Ti2", "mean": 6.13, "tensor": [[5.53, -1.43, 0.06], [-0.79, 7.98, -1.15], [-0.34, -0.1, 4.9]]}, {"site": "Ti3", "mean": 6.04, "tensor": [[5.7, -1.31, 0.13], [-0.63, 7.71, -1.25], [-0.55, -0.1, 4.71]]}, {"site": "Ti4", "mean": 6.04, "tensor": [[5.69, -1.31, -0.13], [-0.64, 7.72, 1.24], [0.54, 0.1, 4.71]]}, {"site": "Ge", "mean": 3.6, "tensor": [[3.39, 0.74, 0.02], [-0.21, 3.47, -0.03], [-0.01, -0.02, 3.94]]}, {"site": "Si1", "mean": 3.71, "tensor": [[3.45, 0.86, -0.01], [-0.27, 3.52, 0.04], [0.01, 0.01, 4.15]]}, {"site": "Si2", "mean": 3.63, "tensor": [[3.4, 0.81, 0.02], [-0.23, 3.48, -0.03], [0, 0, 4.02]]}, {"site": "Si3", "mean": 3.68, "tensor": [[3.45, 0.85, -0.01], [-0.23, 3.49, 0.03], [0, 0, 4.09]]}, {"site": "O1", "mean": -3.2, "tensor": [[-1.95, 2.05, 0.01], [1.97, -5.79, -0.03], [0.01, -0.01, -1.87]]}, {"site": "O2", "mean": -3.17, "tensor": [[-1.99, 2.03, -0.01], [1.98, -5.66, 0.02], [0, 0.01, -1.87]]}, {"site": "O3", "mean": -2.22, "tensor": [[-1.82, 0.13, -0.23], [0.19, -2.02, 0.73], [-0.15, 0.75, -2.82]]}, {"site": "O4", "mean": -2.19, "tensor": [[-1.83, 0.13, 0.25], [0.11, -1.99, -0.73], [0.09, -0.69, -2.75]]}, {"site": "O5", "mean": -2.34, "tensor": [[-3.0, -0.93, 0.67], [-0.71, -1.94, 0.41], [0.74, 0.37, -2.09]]}, {"site": "O6", "mean": -2.29, "tensor": [[-3.0, -0.82, -0.6], [-0.79, -1.87, -0.4], [-0.73, -0.27, -1.99]]}, {"site": "O7", "mean": -2.32, "tensor": [[-2.89, -0.9, -0.68], [-0.72, -1.96, -0.41], [-0.71, -0.37, -2.11]]}, {"site": "O8", "mean": -2.34, "tensor": [[-2.94, -0.95, 0.67], [-0.74, -1.96, 0.41], [0.76, 0.41, -2.11]]}, {"site": "O9", "mean": -2.2, "tensor": [[-1.84, 0.14, -0.25], [0.18, -1.99, 0.68], [-0.17, 0.73, -2.77]]}, {"site": "O10", "mean": -2.19, "tensor": [[-1.84, 0.14, 0.22], [0.19, -1.99, -0.7], [0.18, -0.7, -2.74]]}, {"site": "O11", "mean": -3.15, "tensor": [[-1.97, 1.83, -0.05], [1.94, -5.57, 0.13], [-0.02, 0.06, -1.91]]}, {"site": "O12", "mean": -3.09, "tensor": [[-1.96, 1.94, 0.05], [1.85, -5.46, -0.12], [0.02, -0.05, -1.85]]}, {"site": "O13", "mean": -2.19, "tensor": [[-1.83, 0.14, -0.25], [0.2, -2.03, 0.76], [-0.19, 0.74, -2.71]]}, {"site": "O14", "mean": -2.2, "tensor": [[-1.84, 0.14, 0.27], [0.18, -2.02, -0.74], [0.19, -0.76, -2.74]]}, {"site": "O15", "mean": -2.34, "tensor": [[-2.93, -0.95, -0.67], [-0.75, -1.99, -0.43], [-0.77, -0.41, -2.11]]}, {"site": "O16", "mean": -2.32, "tensor": [[-2.87, -0.9, 0.67], [-0.73, -1.98, 0.44], [0.72, 0.37, -2.11]]}, {"site": "O17", "mean": -2.31, "tensor": [[-2.96, -0.85, 0.61], [-0.85, -1.93, 0.44], [0.76, 0.32, -2.02]]}, {"site": "O18", "mean": -2.35, "tensor": [[-2.95, -0.98, -0.68], [-0.77, -1.99, -0.45], [-0.77, -0.42, -2.11]]}, {"site": "O19", "mean": -2.19, "tensor": [[-1.84, 0.13, -0.25], [0.13, -1.99, 0.74], [-0.09, 0.7, -2.74]]}, {"site": "O20", "mean": -2.22, "tensor": [[-1.83, 0.12, 0.23], [0.21, -2.02, -0.75], [0.15, -0.77, -2.82]]}], "infrared_active_frequencies_cm-1": [51, 77, 80, 85, 95, 106, 116, 134, 152, 159, 163, 165, 169, 172, 181, 185, 193, 204, 212, 217, 223, 234, 238, 243, 246, 250, 254, 255, 262, 265, 275, 282, 285, 293, 297, 298, 298, 304, 313, 315, 319, 323, 329, 330, 336, 345, 347, 351, 366, 368, 374, 393, 402, 413, 418, 430, 435, 442, 452, 459, 469, 476, 488, 494, 510, 523, 543, 546, 550, 555, 560, 562, 565, 583, 601, 708, 726, 760, 774, 785, 832, 847, 863, 866, 870, 871, 883, 886, 897, 919, 949, 972, 992], "permittivity_that_each_adds": [0.02, 0.01, 7.36, 23.7, 14.6, 0.5, 0.04, 0.03, 0.01, 0.03, 0.3, 0.05, 0.14, 0.43, 0.33, 1.46, 0.11, 0.14, 0.03, 1.25, 0.15, 0.09, 0.12, 0.11, 0.08, 0.1, 0.06, 0.01, 0.01, 0.02, 0.0, 0.02, 0.09, 1.56, 0.78, 0.32, 0.78, 0.14, 0.12, 0.09, 0.19, 0.23, 0.99, 0.03, 0.01, 0.13, 0.02, 0.05, 0.01, 0.02, 0.01, 0.2, 0.05, 0.29, 0.0, 0.02, 0.01, 0.08, 0.02, 0.67, 0.13, 0.35, 0.0, 0.03, 0.02, 0.0, 0.0, 0.01, 0.01, 0.01, 0.0, 0.0, 0.0, 0.05, 0.01, 0.06, 0.01, 0.11, 0.08, 0.02, 0.01, 0.15, 0.1, 0.02, 0.0, 0.06, 0.0, 0.06, 0.07, 0.0, 0.01, 0.0, 0.01], "other_optical_frequencies_cm-1": [], "highest_polar_longitudinal_frequency_cm-1": 1011}, "ground_state": {"method": "r²SCAN", "program": "dft", "energy_above_hull_meV_per_atom": 1, "magnetic_order": "none"}, "notes_on_the_results": {"notes": ["Of the 59.7 that the ions add to the mean permittivity, 23.7 comes from the vibration at 85 cm⁻¹ (kinetic energy 37% Ti, 33% Ca and 25% O), 14.6 from that at 95 cm⁻¹ (56% Ti and 35% Ca) and 7.36 from that at 80 cm⁻¹ (59% Ca, 22% O and 15% Ti). The polar vibrations' mean frequency, weighted by what each adds and taken over inverse squares, is 97 cm⁻¹.", "The lowest optical vibration's kinetic energy is 63% Ti and 34% Ca, and the highest one's 63% O and 36% Si."]}, "run_times": {"this_property": ["r²SCAN DFPT Γ-point phonons, permittivity and Born charges with their ground state (32 atoms, 24 k-points, further k-points of its own for the field's response): 4.0 min on 16 vCPUs (Intel Xeon).", "r²SCAN DFPT Γ-point phonons with their ground state (32 atoms, 120 k-points): 23 min on 16 vCPUs (Intel Xeon).", "Together these used 7.1 vCPU-hours."]}}